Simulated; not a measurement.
{"formula": "Li2Cr2PaO7", "space_group": "Cm", "property": "effective masses", "method": {"name": "r²SCAN+U without spin–orbit coupling or phonons, as the bare bands' conductivity masses, averaged over each edge's carriers at 300 K", "program": "The DFT code and BoltzTraP2 26.3.1", "known_error": "We have no test on magnets or on bands as narrow as its electrons', whose masses depend strongly on the functional and the U, and whose real carriers often hop as small polarons."}, "notes": ["A carrier's mass is the harmonic mean over directions.", "The distance to the next band is the least at one k-point, among the states within 0.1 eV of the edge.", "A density-of-states mass is that of one band with both spins which would hold as many carriers.", "The moments are held in their order, which a real crystal may have lost at 300 K. Another order, even of nearly the same energy, can halve or double a heavy mass.", "Values are capped at 50 mₑ. A heavier mass is only rough, and the interpolation's noise can make it far too light.", "These masses can depend strongly on the U, and with the same U two codes differed by a quarter in one of our tests. Real carriers in such a crystal may hop as small polarons, which are left out.", "In reality an actinide's 5f bands are much changed by spin–orbit coupling and by correlation, which are left out, so the figures for any edge that is made of them are only a rough guide.", "Coordinates of k are in the reciprocal axes of the conventional cell.", "The remaining notes are on the crystal's structure and ground state.", "Few compounds of Pa have been made, so a missing competing phase is likelier than usual.", "In our tests on oxides, the gap in r²SCAN with a U missed measured ones by 0.5 eV on average, and was about as often too wide as too narrow.", "r²SCAN+U can choose the wrong magnetic order, or give one to a crystal that really has none.", "With a U, an order of the d orbitals can distort a crystal far more than it really does."], "caution": "Some of these results are doubtful; see the notes after them.", "structure": {"cell": {"a": 9.89, "b": 3.803, "c": 6.998, "beta": 95.23}, "sites": [["Li", "2a", 0, 0, 0], ["Li", "2a", 0.0465, 0, 0.4979], ["Cr", "2a", 0.3332, 0, 0.7001], ["Cr", "2a", 0.6367, 0, 0.8251], ["Pa", "2a", 0.318, 0, 0.1931], ["O", "2a", 0.1602, 0, 0.8436], ["O", "2a", 0.2359, 0, 0.4451], ["O", "2a", 0.4441, 0, 0.9497], ["O", "2a", 0.511, 0, 0.6094], ["O", "2a", 0.6952, 0, 0.0922], ["O", "2a", 0.8003, 0, 0.7253], ["O", "2a", 0.9365, 0, 0.255]], "relaxed_in": "r²SCAN+U (U = 1 eV on Cr)", "starting_structure": "a calculated one from the Alexandria database"}, "values": {"electron_mass_mₑ": 3.9, "electron_masses_by_direction_mₑ": {"at 3° from [101]": 2.7, "along b": 3.2, "at 22° from [10−1]": 10}, "electron_density_of_states_mass_mₑ": 2.4, "effective_density_of_conduction_states_at_300_K_per_cm3": 9.2e+19, "conduction_bottom_at": "zone-boundary point k = (0, 0, 0.5)", "distance_to_the_next_conduction_band_of_its_spin_eV": 1.56, "distance_to_the_conduction_bottom_of_the_other_spin_eV": 1.81, "hole_mass_mₑ": 1.8, "hole_masses_by_direction_mₑ": {"along b": 0.68, "along a": 4.7, "normal to the ab plane": "over 50"}, "hole_density_of_states_mass_mₑ": 2.5, "effective_density_of_valence_states_at_300_K_per_cm3": 9.8e+19, "valence_top_at": "zone-boundary point k = (1, 0, 0)", "distance_to_the_next_valence_band_of_its_spin_eV": 0.66, "distance_to_the_valence_top_of_the_other_spin_eV": 1.69}, "ground_state": {"method": "r²SCAN+U", "program": "dft", "energy_above_hull_meV_per_atom": 122, "magnetic_order": "ferromagnetic", "kind_of_order_is_decided_in_this_method": false}, "notes_on_the_results": {"notes": ["Holes, whose edge lies at the zone-boundary point k = (1, 0, 0): 0.68 mₑ along b, 4.70 along a and 130 normal to the ab plane, with a harmonic mean of 1.77. Their density-of-states mass, that of one band with both spins which would hold as many carriers as all their valleys do, is 2.48 mₑ. At the edge's own wavevector, the next band of its spin lies 0.94 eV lower. Among the states within 0.1 eV of the edge, that vertical distance falls to about 0.66 eV. The other spin's edge lies about 1.69 eV lower.", "The gap of these bands, 0.22 eV, is well under HSE06's, 1.64, but HSE06 can overstate the gaps of such compounds, so either may be the nearer.", "The real crystal may be a metal, without these band edges.", "The remaining notes are on the crystal's structure and ground state.", "The crystal's relaxation moved far from the starting structure.", "The crystal's relaxation began in space group Imm2 with 12 atoms in the primitive cell, and didn't keep that symmetry.", "The magnetic order is undecided, since no other order was obtained on this structure."]}, "run_times": {"this_property": ["r²SCAN+U single point with band energies, 5 runs (12 atoms, 324 k-points, spin-polarised): from 1.8 min (bands at 268 k-points) to 2.4 min (bands at 320 k-points) on 16 vCPUs (Intel Xeon), summing to 10 min.", "BoltzTraP2, band interpolation and Boltzmann transport (12 atoms, 3 bands, 707 irreducible k-points): 12 s on 4 vCPUs (Intel Xeon).", "Together these used 2.8 vCPU-hours."]}}